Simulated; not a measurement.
{"formula": "Y3ScRh8", "space_group": "R3m", "property": "vacancy", "of": {"defect": "Y vacancy", "site": ["Y", "3a", 0, 0, 0.5036], "charge": 0}, "method": {"name": "r²SCAN supercell, relaxed in a fixed cell", "program": "dft", "known_error": "In 25 pure metals the vacancy's energy was 0.3 eV from the measured one on average and up to 1.1 eV off; no alloy or metallic compound was checked, and of magnetic compounds only two oxides, whose O vacancies were 0.3 and 0.9 eV too high."}, "notes": ["It is in a supercell of 48 atoms that repeats every 10.5 Å.", "In the compound the chemical potential of Y is at most its element's, and wherever it is lower, the vacancy costs less by as much.", "An element's sites are numbered in the order in which the structure lists them."], "values": {"formation_energy_with_its_atom_put_in_its_element_eV": 2.71, "the_same_with_no_atom_moved_eV": 3.96, "element_as": "hcp Y (space group P6_3/mmc, ferromagnetic in r²SCAN, unlike the real metal; the moments lower that metal by about 40 meV per Y atom)", "change_of_net_moment_muB": 0.0}, "structure": {"cell": {"a": 5.267, "c": 25.818}, "sites": [["Y", "3a", 0, 0, 0], ["Y", "3a", 0, 0, 0.126], ["Y", "3a", 0, 0, 0.5036], ["Sc", "3a", 0, 0, 0.6277], ["Rh", "3a", 0, 0, 0.3139], ["Rh", "3a", 0, 0, 0.814], ["Rh", "9b", 0.1672, 0.8328, 0.3963], ["Rh", "9b", 0.1666, 0.8334, 0.8984]], "relaxed_in": "r²SCAN", "starting_structure": "a calculated one from the Alexandria database"}, "ground_state": {"method": "r²SCAN", "program": "dft", "energy_above_hull_meV_per_atom": 19, "magnetic_order": "none"}, "notes_on_the_results": {"notes": ["Of the sites that DFT relaxed, the cheapest is Y3. The energy with no atom moved is rough, since it adds the gain by relaxing as found on the relaxation's coarser k-points.", "Relaxing moves the nearest atoms: 12 Rh by 0.05 Å outwards on average; 1 Sc by 0.84 Å inwards; 3 Y by 0.44 Å inwards.", "The final run's finer k-points raised the vacancy's energy by 0.13 eV, which is included. A learned potential (PET-OMat) gave DFT its first guesses, and found no other low minimum by pushing the atoms around this vacancy. From the undistorted crystal, DFT reached the same energy. Also relaxed: Y2, 0.11 eV higher (its largest move is Y's 0.48 Å); Y1, 0.16 eV higher (its largest move is Sc's 0.69 Å). Part of that comparison is only on the relaxation's coarser k-points."]}, "run_times": {"this_property": ["The learned potential PET-OMat, relaxations of a supercell with a vacancy (47 atoms, 3 defect positions): 48 s on 16 vCPUs (Intel Xeon).", "r²SCAN relaxation in a fixed cell, 7 runs (3×3×3 k-mesh): from 18 s to 56 s (both of those: 47 atoms, 4 steps) on 16 vCPUs, summing to 4.2 min.", "r²SCAN single point, 18 runs: from 23 s (12 atoms, 864 k-points) to 95 s (47 atoms, 3×3×3 k-mesh, spin-polarised) on 16 vCPUs, summing to 13 min.", "r²SCAN single point (12 atoms, 108 k-points): 16 s on 4 vCPUs (Intel Xeon).", "Together these used 4.9 vCPU-hours.", "Its runs, timed or not, include those on the perfect crystal, but not any shared ones behind its element's energy."]}}